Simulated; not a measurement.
{"formula": "CsDyS2", "space_group": "R-3m", "property": "Seebeck coefficient against doping and temperature", "of": {"carriers": "electrons"}, "method": {"name": "Boltzmann equation at a constant relaxation time, on HSE06's bands without spin–orbit coupling, as our own script fitted them to its levels and r²SCAN's", "program": "Our DFT code and BoltzTraP2 26.3.1", "known_error": "In our only tests with gaps over 1 eV in r²SCAN, on three oxides and TiCoSb, whose gaps reach 2.2 eV, it fell short of all 14 measured coefficients, typically by a third. Those tests were with spin–orbit coupling. Our checks add no k-points between the lines that a note describes, so a value can occasionally be off by several times what they show, above all where many bands cross near an edge, as in a supercell."}, "notes": ["Each mass is that of one parabolic band with as many electrons and the same conductivity or Seebeck coefficient.", "The values without an axis are for grains of all orientations side by side.", "While one sign of carrier conducts, the coefficient depends on how the relaxation time changes with energy, and not on its length. The second set of values has scattering in proportion to the density of states, which in doped crystals missed measurements by more, nearly always falling short, and sometimes had the wrong sign.", "The highest power factor is sought among the dopings of 10¹⁷ to 10²¹ per cm³ that give the coefficient the carriers' own sign, and leave the Fermi level within 0.5 eV of the gap.", "Doping only moves the Fermi level in the static crystal's bands, which is crude at 10²¹ per cm³. Phonon drag and polarons are left out, and whether the crystal can be so doped or so heated isn't calculated.", "The remaining notes are on the crystal's structure and ground state.", "Dy is calculated as trivalent, with its 4f electrons held in the core, so their moment and levels are left out. Its PAW file is pslibrary's, regenerated with an added f projector that was set by agreement with VASP.", "The gap in r²SCAN+rVV10 is usually too narrow, but the 4f levels that are left out, above all Pr's and Tb's, can really lie inside a wide gap, and make the real one narrower still."], "caution": "Some of these results are doubtful; see the notes after them.", "structure": {"cell": {"a": 4.052, "c": 24.061}, "sites": [["Cs", "3a", 0, 0, 0], ["Dy", "3b", 0, 0, 0.5], ["S", "6c", 0, 0, 0.2276]], "relaxed_in": "r²SCAN+rVV10", "starting_structure": "a calculated one from the Materials Project"}, "values": {"net_doping_per_cm3": [1e+18, 1e+19, 1e+20, 1e+21], "seebeck_coefficient_microvolt_per_K": {"300 K": [-509, -313, -135, -35], "600 K": [-599, -402, -211, -68], "900 K": [-652, -455, -261, -98]}, "seebeck_coefficient_with_scattering_by_density_of_states_microvolt_per_K": {"300 K": [-464, -269, -100, -20], "600 K": [-552, -355, -168, -40], "900 K": [-603, -406, -214, -61]}, "seebeck_coefficient_by_axis_microvolt_per_K": {"a": {"300 K": [-509, -313, -135, -35], "600 K": [-600, -402, -212, -69], "900 K": [-654, -456, -262, -100]}, "c": {"300 K": [-508, -312, -134, -33], "600 K": [-597, -400, -209, -65], "900 K": [-649, -451, -257, -91]}}, "conductivity_over_relaxation_time_1e18_per_ohm_m_s": {"300 K": [0.061, 0.61, 6.0, 55], "600 K": [0.06, 0.6, 5.9, 55], "900 K": [0.058, 0.58, 5.8, 54]}, "conductivity_over_relaxation_time_by_axis_1e18_per_ohm_m_s": {"a": {"300 K": [0.066, 0.66, 6.5, 61], "600 K": [0.065, 0.65, 6.4, 60], "900 K": [0.063, 0.63, 6.3, 60]}, "c": {"300 K": [0.051, 0.51, 5.0, 44], "600 K": [0.049, 0.49, 4.9, 43], "900 K": [0.047, 0.47, 4.7, 42]}}, "fermi_level_above_the_conduction_band_bottom_eV": {"300 K": [-0.09, -0.02, 0.06, 0.31], "600 K": [-0.23, -0.11, 0.03, 0.3], "900 K": [-0.39, -0.21, -0.02, 0.29]}, "conductivity_mass_in_electron_masses": {"300 K": [0.46, 0.46, 0.47, 0.51], "600 K": [0.47, 0.47, 0.48, 0.52], "900 K": [0.49, 0.49, 0.49, 0.52]}, "seebeck_mass_in_electron_masses": {"300 K": [1.1, 1.1, 1.1, 1.2], "600 K": [1.1, 1.1, 1.1, 1.2], "900 K": [1.1, 1.1, 1.1, 1.2]}, "highest_power_factor_over_relaxation_time_1e10_W_per_m_K2_s": {"300 K": 11, "600 K": 30, "900 K": 54}, "doping_at_that_power_factor_per_cm3": {"300 K": 1e+20, "600 K": 3e+20, "900 K": 5e+20}, "seebeck_coefficient_at_that_power_factor_microvolt_per_K": {"300 K": -130, "600 K": -134, "900 K": -137}, "gap_of_these_bands_eV": 2.99}, "ground_state": {"method": "r²SCAN+rVV10", "program": "our DFT code", "energy_above_hull_meV_per_atom": 0, "magnetic_order_without_4f_moments": "none"}, "notes_on_the_results": {"notes": ["The bands are r²SCAN's, corrected by a fit to HSE06's own levels at 56 k-points. Near the edges the fit misses a point that is left out of it by about 1 meV, on average.", "The bands have a gap of 2.99 eV, against a gap of 2.45 eV in r²SCAN. The 4f electrons of Dy are held in the core. That leaves out their moments, which would scatter the carriers, and their levels, which may lie in the gap and trap them.", "Within 0.3 eV of their bottom, the conduction bands have minima at the zone-boundary point k = (0, 0.5, 1) (3 valleys). Here k is in the reciprocal axes of the conventional cell. Valleys with a barrier of under 15 meV between them count as one. Where two bands cross, the interpolation can make the crossing look like a valley.", "These bands leave out spin–orbit coupling, which our DFT code can't give with the PAW files that we made to hold 4f in the core. It would change the coefficient wherever it splits or moves a band's edge. In VASP's r²SCAN, the bands have a gap of 2.41 eV with it, and a gap of 2.47 eV without.", "The sums count the calculated bands' states within 1.2 eV of the band edges, with BoltzTraP2's limit on the Fermi function's argument (fd._FD_XMAX) set to 60. For the second set, our script finds the mean squared velocity at each energy in bins of 0.005 meV, on up to eight randomly shifted k-meshes.", "BoltzTraP2 interpolated the bands from 1,266 k-points that symmetry leaves distinct, and misses further points near the edges by about 1 meV. The crystal's lattice planes lie up to 8.0 Å apart, so each k-point near a band edge was put on a line of 16 across the zone, at right angles to those planes. As a check, the sums were repeated with lines of half as many, and with a Fourier series that is smoother from one line to the next, each time with other random shifts. That changes the given tables of Seebeck coefficients and conductivities by 1% or less, with a coefficient's size taken as at least 86 μV/K and at most 500."]}, "run_times": {"this_property": ["Our DFT code, r²SCAN single point, 2 runs (4 atoms): 4 s (100 k-points) and 5 s (392 k-points) on 4 vCPUs (AMD EPYC).", "Our DFT code, r²SCAN single point with band energies, 6 runs (4 atoms, 100 k-points): from 6 s (bands at 8 k-points) to 11 s (bands at 141 k-points) on 4 vCPUs (AMD EPYC), summing to 49 s.", "Gaussian-process model of a hybrid's correction to the bands, 3 runs: 1 to 2 s each on 4 vCPUs (Intel Xeon), summing to 4 s.", "Our DFT code, HSE06 single point with band energies, 2 runs (4 atoms, 49 k-points, light settings): 70 s (bands at 28 k-points) and 83 s (bands at 20 k-points) on 16 vCPUs (AMD EPYC).", "Our DFT code, r²SCAN single point with band energies, 5 runs (4 atoms, 100 k-points, bands at 201 k-points): 9 to 12 s each on 16 vCPUs (Intel Xeon), summing to 53 s.", "BoltzTraP2, band interpolation and Boltzmann transport, 3 runs (4 atoms, 4 bands): from 15 s (642 irreducible k-points) to 24 s (1,266 irreducible k-points) on 4 vCPUs (AMD EPYC), summing to 56 s.", "BoltzTraP2, band interpolation and search for valleys (4 atoms, 4 bands, 267 irreducible k-points): 7 s on 4 vCPUs (AMD EPYC).", "Together these used 63 vCPU-minutes."]}}